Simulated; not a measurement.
{"formula": "BaPdIn3", "space_group": "Cmcm", "property": "relaxed structure and formation energy", "method": {"name": "r²SCAN", "program": "dft", "known_error": "On alloys and other crystals with few anions or none in our tests, it missed measured formation enthalpies by 0.05 eV per atom and volumes by 1.5% on average. Its competing phases and elements may have used one too. Put on one zero, their energies agreed within 0.13 meV per atom in nine of ten, but about one magnetic run in fifty ended in another state."}, "notes": ["A learned potential took the relaxation's first steps, and DFT finished it. No distortion of lower symmetry was looked for, except any that an order of spins or orbitals brings, so the crystal may be unstable against one.", "The hull is built from a list of measured and predicted phases of these elements, in the same method. Most of those were relaxed by a learned potential and then loosely by DFT, which in a few left the potential's cell as it was.", "In our tests the cohesive energies of 22 transition metals missed by 0.4 eV per atom on average, and a compound carries its elements' errors in proportion.", "The states at the Fermi level are averaged over about 0.1 eV.", "A label such as In1 counts that element's sites, in the structure's order.", "The formation energy is relative to bcc Ba, fcc Pd (ferromagnetic in r²SCAN, unlike the real metal; the moments lower that metal by about 10 meV per Pd atom) and tetragonal In.", "Our list of phases has no other structure of this formula, so none was compared."], "structure": {"cell": {"a": 7.008, "b": 11.506, "c": 6.716}, "sites": [["Ba", "4c", 0, 0.2404, 0.25], ["Pd", "4c", 0, 0.8943, 0.25], ["In", "4c", 0, 0.6604, 0.25], ["In", "8e", 0.2546, 0, 0]], "relaxed_in": "r²SCAN", "before_relaxation": {"source": "a calculated one from the Alexandria database", "space_group": "Cmcm", "cell": {"a": 7.061, "b": 11.629, "c": 6.757}, "sites": [["Ba", "4c", 0, 0.2397, 0.25], ["Pd", "4c", 0, 0.8942, 0.25], ["In", "4c", 0, 0.6622, 0.25], ["In", "8e", 0.256, 0, 0]]}}, "values": {"formation_energy_eV_per_atom": -0.628, "energy_above_hull_meV_per_atom": 2, "cohesive_energy_eV_per_atom": 3.3, "band_gap_eV": 0.0, "states_at_fermi_level_per_eV_per_atom": 0.36, "unenhanced_sommerfeld_coefficient_mJ_per_K2_per_mol_of_atoms": 0.85, "density_g_per_cm3": 7.21, "volume_Å3_per_atom": 27.08, "magnetic_order": "none", "dimensions_of_bonding": 3, "is_polar": false, "nearest_neighbours_Å": {"Pd–In": 2.69, "Ba–In": 3.55}, "neighbours": {"Ba": "12 In at 3.55 to 3.83 Å and 5 Pd (2 at 3.70, 2 at 3.93 and 1 at 3.98 Å)", "Pd": "5 In (1 at 2.69 and 4 at 2.74 Å) and 5 Ba (2 at 3.70, 2 at 3.93 and 1 at 3.98 Å)", "In1": "1 Pd at 2.69 Å, 4 In at 3.03 Å and 4 Ba (2 at 3.55 and 2 at 3.62 Å)", "In2": "2 Pd at 2.74 Å (99° apart), 6 In at 3.03 to 3.57 Å and 4 Ba (2 at 3.69 and 2 at 3.83 Å) [distorted cuboctahedron]"}, "lowest_mixture_of_other_formulas": [{"formula": "BaIn2", "space_group": "Imma", "share_of_atoms": 0.4, "formation_energy_eV_per_atom": -0.655, "structure_is_from": "the Materials Project"}, {"formula": "Pd2In3", "space_group": "P-3m1", "share_of_atoms": 0.333, "formation_energy_eV_per_atom": -0.556, "structure_is_from": "the Materials Project"}, {"formula": "BaPdIn2", "space_group": "Cmcm", "share_of_atoms": 0.267, "formation_energy_eV_per_atom": -0.685, "structure_is_from": "the Materials Project"}], "energy_above_that_mixture_meV_per_atom": 2}, "notes_on_the_results": {"notes": ["No moments survive from a start with parallel spins."]}, "run_times": {"relaxation_and_ground_state": ["The learned potential PET-MAD, first guess at the structure, which DFT may not use (10 atoms): 15 s on 4 vCPUs (AMD EPYC).", "r²SCAN single point, 4 runs (10 atoms): from 10 s (120 k-points, light settings) to 20 s (300 k-points) on 4 vCPUs (AMD EPYC), summing to 68 s.", "r²SCAN relaxation (10 atoms, 144 k-points, 6 steps): 9 s on 16 vCPUs (AMD EPYC).", "r²SCAN single point with band energies (10 atoms, 180 k-points, bands at 154 k-points): 17 s on 16 vCPUs (AMD EPYC).", "Together these used 12 vCPU-minutes."]}}